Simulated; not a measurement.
{"formula": "CoMoSeO6", "space_group": "P2_12_12", "property": "band gap and magnetic moments under pressure", "method": {"name": "r²SCAN+U+rVV10 (U = 2.3 eV on Co and 2.7 eV on Mo), from cells of slightly less and more volume with the shape and atoms relaxed, at 0 K", "program": "dft", "known_error": "In our tests of r²SCAN on nine mostly stiff crystals without moments, the gap's dE/d ln V was on average 1.0 eV from the measured one and its dE/dP 7 meV per GPa, though a soft crystal's error per GPa can be many times that, and those tests say nothing of a magnet's slopes."}, "notes": ["Its molecules, chains or layers are only weakly bound to one another, so the modulus, and any slope per GPa, is rough.", "The remaining notes are on the crystal's structure and ground state.", "In our tests on oxides, the gap in r²SCAN with a U missed measured ones by 0.5 eV on average, and was about as often too wide as too narrow.", "r²SCAN+U+rVV10 can choose the wrong magnetic order, or give one to a crystal that really has none."], "caution": "Some of these results are doubtful; see the notes after them.", "values": {"gap_slope_with_pressure_meV_per_GPa": -44.3, "gap_slope_with_log_volume_eV": 2.51, "least_direct_gap_slope_with_log_volume_eV": 2.03, "log_moment_slope_with_log_volume": 0.05, "hydrostatic_bulk_modulus_GPa": 56.6}, "structure": {"cell": {"a": 4.942, "b": 5.094, "c": 8.712}, "sites": [["Co", "2a", 0, 0, 0.0267], ["Mo", "2b", 0, 0.5, 0.6807], ["Se", "2b", 0, 0.5, 0.2333], ["O", "4c", 0.1692, 0.2853, 0.5661], ["O", "4c", 0.2075, 0.6721, 0.1095], ["O", "4c", 0.2469, 0.1921, 0.2047]], "relaxed_in": "r²SCAN+U+rVV10 (U = 2.3 eV on Co and 2.7 eV on Mo)", "starting_structure": "a calculated one from the Open Quantum Materials Database"}, "ground_state": {"method": "r²SCAN+U+rVV10", "program": "dft", "energy_above_hull_meV_per_atom": 45, "band_gap_eV": 2.97, "magnetic_order": "antiferromagnetic"}, "notes_on_the_results": {"notes": ["With 2% less and more volume (steps of 0.02 in ln V), and the shape and atoms relaxed, in the same magnetic order, the pressure changes by +1.26 and −1.00 GPa, which is a bulk modulus of 56.6 GPa. Each 1% of volume changes a by 0.09%, b by 0.25% and c by 0.66%.", "The r²SCAN+U+rVV10 gap changes by −53 meV when squeezed and by +47 meV when stretched, so dE/d ln V is 2.51 eV and dE/dP is −44.3 meV per GPa.", "The least direct gap changes by −44 meV when squeezed and by +38 meV when stretched, so its dE/d ln V is 2.03 eV and its dE/dP is −35.9 meV per GPa.", "The integral of the spin density's size, which is 0.33 μB per atom, changes by −0.10% when squeezed and by +0.09% when stretched, so d ln m/d ln V is 0.05.", "Its elastic constants didn't settle whether the structure is mechanically stable, and these results are for it with its symmetry kept."]}, "run_times": {"this_property": ["r²SCAN+U+rVV10 relaxation in a fixed cell, 8 runs (18 atoms, 180 k-points, spin-polarised): from 41 s (4 steps) to 4.9 min (5 steps) on 16 vCPUs, summing to 18 min.", "r²SCAN+U+rVV10 single point with band energies, 3 runs (18 atoms, 180 k-points, bands at 71 k-points, spin-polarised): 32 to 81 s each on 16 vCPUs, summing to 3.1 min.", "Together these used 5.5 vCPU-hours."]}}